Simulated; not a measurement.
{"formula": "Cr5Rh6Si", "space_group": "Immm", "property": "electric field gradients and quadrupole couplings", "method": {"name": "r²SCAN", "program": "dft", "known_error": "In our tests on 74 crystals, none a known magnet or with a U, 83 quadrupole couplings lay typically 10% from the measured ones, but small ones can be far off, and in four salts with nearly degenerate d orbitals Fe's Mössbauer splittings were mostly 1.6 to 3 times too large."}, "notes": ["The gradients are for atoms at rest. Vzz is the tensor's principal value of largest size. A coupling is the size of eQVzz/h, for the isotope's tabulated quadrupole moment Q (Stone, IAEA, INDC(NDS)-0833, 2021). A site's number counts its element's sites in the structure's order.", "The gradients are those of the magnetic state, whose order, uneven filling of the orbitals or slight distortion can give a site a gradient or an asymmetry that the structure's symmetry forbids. Where it makes a site's atoms differ, the largest is given. An NQR line leaves out the hyperfine field of that order, which would split it.", "The remaining notes are on the crystal's structure and ground state.", "r²SCAN can give a metal moments that are too large, or that the real one lacks, and can choose the wrong order.", "r²SCAN's large moments on Cr made several metals' volumes over 5% too large in our tests."], "caution": "Some of these results are doubtful; see the notes after them.", "values": {"sites": {"Cr1": {"Vzz_1e21_V_per_m2": 0.67, "asymmetry": 0.67, "Vzz_axis": "along a", "isotope": "53Cr", "quadrupole_coupling_size_MHz": 2.44, "highest_NQR_line_MHz": 1.31}, "Cr2": {"Vzz_1e21_V_per_m2": 0.68, "asymmetry": 0.82, "Vzz_axis": "along c", "isotope": "53Cr", "quadrupole_coupling_size_MHz": 2.47, "highest_NQR_line_MHz": 1.36}, "Cr3": {"Vzz_1e21_V_per_m2": -0.64, "asymmetry": 0.15, "Vzz_axis": "along b", "isotope": "53Cr", "quadrupole_coupling_size_MHz": 2.31, "highest_NQR_line_MHz": 1.16}, "Rh1": {"Vzz_1e21_V_per_m2": -1.72, "asymmetry": 1.0}, "Rh2": {"Vzz_1e21_V_per_m2": 3.63, "asymmetry": 0.28}, "Si": {"Vzz_1e21_V_per_m2": 0.96, "asymmetry": 0.02}}}, "structure": {"cell": {"a": 3.979, "b": 6.889, "c": 11.742}, "sites": [["Cr", "2a", 0, 0, 0], ["Cr", "4i", 0, 0, 0.3128], ["Cr", "4j", 0.5, 0, 0.1499], ["Rh", "4h", 0, 0.2112, 0.5], ["Rh", "8l", 0, 0.2715, 0.1652], ["Si", "2d", 0.5, 0, 0.5]], "relaxed_in": "r²SCAN", "starting_structure": "a calculated one from the Alexandria database"}, "ground_state": {"method": "r²SCAN", "program": "dft", "energy_above_hull_meV_per_atom": 0, "magnetic_order": "antiferromagnetic"}, "notes_on_the_results": {"notes": ["By Löwdin's projections, Cr1's d orbitals hold 4.95 electrons, and dxy + dx²−y² − (dxz + dyz)/2 − dz² is −0.02, with z along the axis of Vzz; Cr2's d orbitals hold 4.91 electrons, and dxy + dx²−y² − (dxz + dyz)/2 − dz² is −0.01, with z along the axis of Vzz; Cr3's d orbitals hold 4.91 electrons, and dxy + dx²−y² − (dxz + dyz)/2 − dz² is +0.04, with z along the axis of Vzz. These counts move charge from anions to cations, so they compare only between sites with like neighbours, and to about 0.03 electron. A positive imbalance makes Vzz more positive, but uneven p orbitals, which aren't counted, often outweigh it.", "At Rh1, Rh2 and Si, a coarser mesh of k-points may change the gradient by up to a quarter, or by 0.04 × 10²¹ V/m² where it is small.", "Where the asymmetry is near 1, Vzz's sign and axis say little."]}, "run_times": {"this_property": ["r²SCAN single point with electric field gradients, 2 runs (24 atoms, spin-polarised): 61 s (270 k-points) and 1.9 min (576 k-points) on 16 vCPUs (AMD EPYC).", "r²SCAN single point (24 atoms, 270 k-points, spin-polarised): 69 s on 16 vCPUs (AMD EPYC).", "Together these used 66 vCPU-minutes."]}}